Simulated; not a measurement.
{"formula": "Tl3UPu3Te8", "space_group": "R-3m", "property": "electric field gradients and quadrupole couplings", "method": {"name": "r²SCAN+rVV10", "program": "dft", "known_error": "In our tests on 74 crystals, none a known magnet or with a U, 83 quadrupole couplings lay typically 10% from the measured ones, but small ones can be far off, and in four salts with nearly degenerate d orbitals Fe's Mössbauer splittings were mostly 1.6 to 3 times too large."}, "notes": ["The gradients are for atoms at rest. Vzz is the tensor's principal value of largest size. A site's number counts its element's sites in the structure's order.", "Spin–orbit coupling is left out, which can move the gradients at and beside Tl, U, Pu and Te. In our tests it moved some heavy elements' by next to nothing, and Bi's in Bi₂Se₃ by over half.", "We haven't compared a gradient at Tl with measurement, so the known error doesn't cover it.", "The gradients are those of the magnetic state, whose order, uneven filling of the orbitals or slight distortion can give a site a gradient or an asymmetry that the structure's symmetry forbids. Where it makes a site's atoms differ, the largest is given.", "The remaining notes are on the crystal's structure and ground state.", "A partly filled 5f shell has several states in r²SCAN, and a calculation can end in one that is up to 0.1 eV per atom above the lowest, with another gap and another ranking of the magnetic orders. In our tests, r²SCAN's volumes for metals with moments on uranium, plutonium or americium ran from 6% too small to 15% too large.", "The ground state's moments on uranium and plutonium are the spins alone, without the orbital moments that spin–orbit coupling brings. The real moments on uranium and plutonium, and their order, may be quite different, and in many such metals they vanish.", "r²SCAN+rVV10 can give a metal moments that are too large, or that the real one lacks, and can choose the wrong order."], "caution": "Some of these results are doubtful; see the notes after them.", "values": {"sites": {"Tl": {"Vzz_1e21_V_per_m2": -3.02, "asymmetry": 0.18}, "U": {"Vzz_1e21_V_per_m2": null}, "Pu": {"Vzz_1e21_V_per_m2": null}, "Te1": {"Vzz_1e21_V_per_m2": 5.16, "asymmetry": 0.0, "Vzz_axis": "along c"}, "Te2": {"Vzz_1e21_V_per_m2": 5.4, "asymmetry": 0.77, "Vzz_axis": "at 88° to its shortest bond (to U)"}}}, "structure": {"cell": {"a": 8.96, "c": 24.149}, "sites": [["Tl", "9d", 0.5, 0, 0.5], ["U", "3a", 0, 0, 0], ["Pu", "9e", 0.5, 0, 0], ["Te", "6c", 0, 0, 0.2604], ["Te", "18h", 0.1641, 0.8359, 0.0723]], "relaxed_in": "r²SCAN+rVV10", "starting_structure": "a calculated one from the Alexandria database"}, "ground_state": {"method": "r²SCAN+rVV10", "program": "dft", "energy_above_hull_meV_per_atom": 30, "magnetic_order": "antiferromagnetic", "kind_of_order_is_decided_in_this_method": false}, "notes_on_the_results": {"notes": ["In 10²¹ V/m², Vzz comes out as −2.26 (asymmetry 0.00) at U and +7.99 (asymmetry 0.74) at Pu. That isn't given as a value, since the f shell may be partly filled, and this calculation can't be relied on for which of its orbitals are filled.", "By Löwdin's projections, Te1's p orbital along the axis of Vzz holds 1.43 electrons, and the two across it 1.47 each on average; Te2's p orbital along the axis of Vzz holds 1.43 electrons, and the two across it 1.47 each on average. These counts move charge from anions to cations, so they compare only between sites with like neighbours, and to about 0.03 electron. In our tests an imbalance of under 0.2 electron followed the gradient poorly.", "At Tl, a coarser mesh of k-points may change the gradient by up to a quarter, or by 0.04 × 10²¹ V/m² where it is small.", "The remaining notes are on the crystal's structure and ground state.", "The magnetic order is undecided, since the lowest states are too close to rank with confidence.", "DFT can miss strong correlation in the 5f bands of uranium and plutonium, so the real states at the Fermi level may be quite different."]}, "run_times": {"this_property": ["r²SCAN+rVV10 single point with electric field gradients, 2 runs (30 atoms, spin-polarised): 6.1 min (50 k-points) and 11 min (108 k-points) on 16 vCPUs (Intel Xeon).", "r²SCAN+rVV10 single point (30 atoms, 100 k-points, spin-polarised): 11 min on 16 vCPUs (Intel Xeon).", "Together these used 7.6 vCPU-hours."]}}